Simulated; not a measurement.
{"title": "CH₂F₂ breaking its C–F bond, on bare monoclinic WO₃(001)", "sort": "an etchant's dissociation", "process": "chemical etching, by neutral molecules or atoms in a vacuum, with no ions, light or solvent", "equation": "the surface + CH₂F₂(g) → CH₂F (on 1 O) + F (on 1 W)", "notation": "A star marks an atom that is bound to the rest of the solid, a dot a dangling bond, and (g) one molecule or atom in the gas.", "surface": "bare monoclinic WO₃(001).", "molecules": ["CH₂F₂, difluoromethane"], "series": [{"series": "A molecule breaks one of its bonds on a bare surface (the surface: bare monoclinic WO₃(001))", "what_changes": "the etchant", "here": "CH₂F₂"}, {"series": "A molecule breaks one of its bonds on a bare surface (the etchant: CH₂F₂)", "what_changes": "the surface and its site", "here": "bare monoclinic WO₃(001)"}], "method": {"slab": "The slab was cut from the bulk crystal, with 4 layers of octahedra, of which the lowest 2 are held. Half of the outer W keep their upright O. Its back is bare and relaxed. For this record DFT relaxed all but the 64 held atoms of the slab's 128 (W₃₂O₉₆), in a periodic cell of 10.42 by 10.42 Å at 90° (1.08 nm²) that is 30 Å high.", "dft": "Plane-wave PAW DFT, with a cutoff of 570 eV (around which the plane waves fade out), a 2×2 mesh of k-points shifted from Γ by 0.5 and 0.5 of a step, Gaussian smearing of 0.01 eV and a dipole correction. Each gas is one molecule in a box, at the same cutoff. Structures were converged on r²SCAN+rVV10's own forces, to 0.03 eV/Å unless a doubt says otherwise, by our optimiser, in which a learned potential only chooses the next point. Each energy is then a single point with a search for lower electronic states, magnetic ones included. The values in HSE06-D3(BJ), rev-vdW-DF2, RPBE and ωB97M-V are such single points on r²SCAN+rVV10's structures, and not those methods' own minima or saddles. RPBE has no dispersion term, so can put a state that dispersion binds, as it does a large adsorbed molecule, far too high.", "search": "Paths were searched with the potential PET-MAD (PET-MAD-S 1.6, learned from r²SCAN without spin), with D3(BJ) added. From 9 choices of reacting atoms it relaxed 112 poses with the bonds half made, tried to climb from 16 of them to saddles, and drove the bonds from 10 other starts, and found 22 paths, repeats included. 4 of the lowest paths were then tried in DFT. The record gives one that runs downhill from the gas if there is one, and otherwise the lowest, preferring those without side reactions. Each saddle has a negative curvature in DFT, and was followed down on both sides. A lower path, or another reaction altogether, may exist. Any barrier between the gas and the path's start wasn't searched for in DFT. Beside those counts, a second search from 40 new starts, with another learned potential, offered DFT one further path. The lowest product was sought from poses of the whole gas, and then by 425 relaxations in another learned potential, with the fragments set down at random sites or as in like cases' products. DFT relaxed 4 of the forms that those searches gave. The times that are listed leave out those searches' runs on the potentials.", "zero_point_terms": "They are harmonic, from the vibrations of 13 atoms at and around the reacting bonds, with all the others held.", "warnings": "The optimiser's points go through the program's interface for dynamics, which can warn of a trajectory's energy whenever the search jumps to an unrelated structure. A real change of electronic state at a given structure shows against its single point, and is then listed as a doubt."}, "known_errors": ["This sort of step hasn't been checked against measurements. Where 17 saddles from the same search were set against experiments, mostly for small molecules on silicon and metals, r²SCAN+rVV10's energy from the gas was off by 0.38 eV on average (70% of their mean size), and too low in 16.", "In a random 44 steps with a whole barrier, a harder search from another seed moved that by a mean 0.04 eV (3%), and lowered no highest saddle by over 0.05 eV, but in two it found only a barrier 0.3 or 0.5 eV (5 or 48%) higher. Of eight with a partial or stray path, it lowered one by 1.05 eV (75% of those barriers' mean). Of 11 with no barrier, it gave a saddle in one. ", "Energies are electronic ones, extrapolated to no smearing, with no zero-point, thermal or entropy terms and no spin–orbit coupling. They hold for this slab and coverage, and the slab's size wasn't varied for this case.", "The usual search tries only some starts, at nearby pairs of sites, so for a dissociation it can miss a much easier route, such as an attack from another side or by a farther atom."], "doubts": ["The crystal's relaxed lattice is up to 2.5% from the measured one (Acta Cryst. B 25, 1420), and the slab's W planes lie 3 to 4% further apart than in that relaxed crystal.", "Some of these results are doubtful; see the notes after them."], "reacting_bonds": {"mechanism_searched": "One C–F bond parts. The halves were drawn towards open atoms of the surface, but are free to end anywhere, or to part further.", "site_and_mechanism": "with F drawn to W and C to O", "bonds_to_break": ["F132–C129"], "pairs_that_the_search_drew_together": ["W107–F132", "O128–C129"]}, "outcome": "One saddle was found on the path. The lowest product found with no other bond of the gas parted is CH₂F (on 1 O and 1 W) + F (on 1 W).", "values": [{"quantity": "barrier", "definition": "The energy of the saddle less that of the path's start.", "eV": {"r²SCAN+rVV10": 1.38, "HSE06-D3(BJ)": 1.83, "rev-vdW-DF2": 1.33, "RPBE": 1.62, "ωB97M-V": 1.58}, "agreement": "The slab's 4 methods with dispersion span 0.50 eV, or 36% of r²SCAN+rVV10's value.", "zero_point_term_to_add_eV": {"r²SCAN+rVV10": -0.02}}, {"quantity": "saddle's energy from the gas", "definition": "The energy of the saddle less that of the reactants apart. It's negative where the saddle lies below the gas's level.", "eV": {"r²SCAN+rVV10": 0.74, "HSE06-D3(BJ)": 1.35, "rev-vdW-DF2": 0.87, "RPBE": 1.76, "ωB97M-V": 0.97}, "agreement": "The slab's 4 methods with dispersion agree on the sign, and span 0.61 eV, or 82% of r²SCAN+rVV10's value. RPBE, without dispersion, has the same sign as r²SCAN+rVV10.", "zero_point_term_to_add_eV": {"r²SCAN+rVV10": 0.02}}, {"quantity": "reverse barrier", "definition": "The energy of the saddle less that of the path's end.", "eV": {"r²SCAN+rVV10": 1.38, "HSE06-D3(BJ)": 1.54, "rev-vdW-DF2": 1.31, "RPBE": 1.33, "ωB97M-V": 1.44}, "agreement": "The slab's 4 methods with dispersion span 0.23 eV, or 17% of r²SCAN+rVV10's value.", "zero_point_term_to_add_eV": {"r²SCAN+rVV10": -0.03}}, {"quantity": "largest rise", "definition": "Each method's own largest rise from one state to a later one, between the reactants and the products, among the states that it calculated. In r²SCAN+rVV10 it's from the path's start to the saddle.", "eV": {"r²SCAN+rVV10": 1.38, "HSE06-D3(BJ)": 1.83, "rev-vdW-DF2": 1.33, "RPBE": 1.76, "ωB97M-V": 1.58}, "agreement": "The slab's 4 methods with dispersion span 0.50 eV, or 36% of r²SCAN+rVV10's value.", "zero_point_term_to_add_eV": {"r²SCAN+rVV10": -0.02}}, {"quantity": "adsorption energy", "definition": "The energy of the path's start less that of the reactants apart. It's negative where the gas binds, before it reacts. Only places near the reacting sites were searched.", "eV": {"r²SCAN+rVV10": -0.64, "HSE06-D3(BJ)": -0.49, "rev-vdW-DF2": -0.47, "RPBE": 0.14, "ωB97M-V": -0.61}, "agreement": "The slab's 4 methods with dispersion agree on the sign, and span 0.17 eV, or 27% of r²SCAN+rVV10's value. RPBE, without dispersion, has the opposite sign to r²SCAN+rVV10.", "zero_point_term_to_add_eV": {"r²SCAN+rVV10": 0.04}}, {"quantity": "reaction energy", "definition": "The energy of the path's end less that of the reactants apart. It's negative where the step releases energy. The product is the minimum in which this path ends, and may not be the lowest.", "eV": {"r²SCAN+rVV10": -0.64, "HSE06-D3(BJ)": -0.19, "rev-vdW-DF2": -0.45, "RPBE": 0.44, "ωB97M-V": -0.47}, "agreement": "The slab's 4 methods with dispersion agree on the sign, and span 0.45 eV, or 70% of r²SCAN+rVV10's value. RPBE, without dispersion, has the opposite sign to r²SCAN+rVV10.", "zero_point_term_to_add_eV": {"r²SCAN+rVV10": 0.05}}, {"quantity": "reaction energy to the lowest product found", "definition": "The energy of the same bond's splitting, to the lowest product of a separate search over sites and conformers, which a learned potential proposed and DFT relaxed. No path to that product was calculated. This case's series take this value. In it C129 is bonded to H131, H130, O127 and F133; F132 is bonded to W107. r²SCAN+rVV10 chose that product, and in RPBE the record's other one is lower.", "eV": {"r²SCAN+rVV10": -0.99, "HSE06-D3(BJ)": -0.37, "rev-vdW-DF2": -0.67, "RPBE": 0.6, "ωB97M-V": -0.81}, "agreement": "The slab's 4 methods with dispersion agree on the sign, and span 0.62 eV, or 63% of r²SCAN+rVV10's value. RPBE, without dispersion, has the opposite sign to r²SCAN+rVV10."}], "rate_constants": {"about": "log₁₀ of rates in s⁻¹ over one saddle at one site, by harmonic transition-state theory. Each takes its method's energies, and r²SCAN+rVV10's quantum vibrations of the atoms that the zero-point terms cover, with those under 50 cm⁻¹ raised to that. The spread is that of the methods with dispersion. It isn't the whole error, since tunnelling, other paths, anharmonic motion and the other atoms' entropy are left out. None is given where a barrier is too low for the theory, or from a molecule that the method binds by under 3kT. They haven't been checked against measurements, and aren't rates of growth or etching.", "tables": [{"of": "From the gas over the saddle. It's for a free site and an ideal gas at 1 Torr, and holds while adsorbed molecules mostly desorb again. None is given where they would mostly fill the site.", "rates": [{"celsius": 25, "log10_per_second": {"r²SCAN+rVV10": -12.5, "HSE06-D3(BJ)": -22.8, "rev-vdW-DF2": -14.6, "RPBE": -29.8, "ωB97M-V": -16.4}, "spread_in_decades": 10.3}, {"celsius": 250, "log10_per_second": {"r²SCAN+rVV10": -6.8, "HSE06-D3(BJ)": -12.7, "rev-vdW-DF2": -8.0, "RPBE": -16.7, "ωB97M-V": -9.0}, "spread_in_decades": 5.9}, {"celsius": 600, "log10_per_second": {"r²SCAN+rVV10": -3.6, "HSE06-D3(BJ)": -7.1, "rev-vdW-DF2": -4.3, "RPBE": -9.5, "ωB97M-V": -4.9}, "spread_in_decades": 3.5}]}, {"of": "From the path's start over the saddle. The molecule can desorb instead, so this doesn't rank gases by how readily they react.", "rates": [{"celsius": 25, "log10_per_second": {"r²SCAN+rVV10": -11.2, "HSE06-D3(BJ)": -18.9, "rev-vdW-DF2": -10.4, "RPBE": null, "ωB97M-V": -14.6}, "spread_in_decades": 8.5}, {"celsius": 250, "log10_per_second": {"r²SCAN+rVV10": -1.4, "HSE06-D3(BJ)": -5.8, "rev-vdW-DF2": -0.9, "RPBE": null, "ωB97M-V": -3.3}, "spread_in_decades": 4.9}, {"celsius": 600, "log10_per_second": {"r²SCAN+rVV10": 3.9, "HSE06-D3(BJ)": 1.2, "rev-vdW-DF2": 4.1, "RPBE": null, "ωB97M-V": 2.7}, "spread_in_decades": 2.9}]}, {"of": "Backwards from the path's end over the saddle.", "rates": [{"celsius": 25, "log10_per_second": {"r²SCAN+rVV10": -10.9, "HSE06-D3(BJ)": -13.7, "rev-vdW-DF2": -9.9, "RPBE": -10.1, "ωB97M-V": -11.9}, "spread_in_decades": 3.8}, {"celsius": 250, "log10_per_second": {"r²SCAN+rVV10": -1.0, "HSE06-D3(BJ)": -2.6, "rev-vdW-DF2": -0.4, "RPBE": -0.5, "ωB97M-V": -1.6}, "spread_in_decades": 2.2}, {"celsius": 600, "log10_per_second": {"r²SCAN+rVV10": 4.3, "HSE06-D3(BJ)": 3.3, "rev-vdW-DF2": 4.6, "RPBE": 4.6, "ωB97M-V": 3.9}, "spread_in_decades": 1.3}]}]}, "notes": ["HSE06-D3(BJ)'s values are less sure, since the program warned of the surface before the step, the path's start, the saddle and the path's end (dispersion reference change).", "D3's coefficients for W switch near these structures, by a step of about 0.15 eV for each such atom, so HSE06-D3(BJ)'s values, and any that build on them, are less sure."], "states": {"about": "All of these are r²SCAN+rVV10's, unless a key names another method. An atom's number is its place in the cell, and a bonded neighbour is any atom within about 1.3 times the sum of the covalent radii, which at a saddle can be a mere contact. Energies count from the surface before the step, with any arriving gas far away. An imaginary wavenumber is from DFT's curvature along a direction that the optimiser's model gave, so its size is a lower limit. Stiff vibrations are the harmonic ones above 1300 cm⁻¹, of the atoms around the reacting bonds alone. A slab's gap and edges are those of the whole thin slab at its k-points, surface states and underside included, so they aren't the material's own. Those points omit Γ, so they can overstate even the slab's gap, and serve only to compare states. Where a molecule has no bound empty level, its LUMO is a state of its box. The dipole is the whole cell's, and is positive where its positive end is on top.", "in_order": [{"state": "the surface before the step", "is": "a minimum", "bonded_neighbours_Å": {"W107": "O95 1.73, O101 1.85, O121 1.87, O105 1.90, O123 1.92", "O128": "W116 1.69"}, "bader_charges_e": {"W107": 3.13, "O128": -0.79}, "gap_eV": {"r²SCAN+rVV10": 2.05, "HSE06-D3(BJ)": 2.95}, "band_edges_from_the_vacuum_eV": {"r²SCAN+rVV10": {"highest_filled": -8.37, "lowest_empty": -6.32}, "HSE06-D3(BJ)": {"highest_filled": -9.12, "lowest_empty": -6.17}}, "dipole_e_Å": -0.01}, {"state": "the arriving gas", "is": "a molecule of CH₂F₂", "lengths_Å": {"F132–C129": 1.36}, "stiff_vibrations_per_cm": [1451, 1527, 3032, 3103], "bonded_neighbours_Å": {"C129": "H131 1.09, H130 1.09, F132 1.36, F133 1.36", "F132": "C129 1.36"}, "bader_charges_e": {"C129": 1.25, "F132": -0.67}, "homo_lumo_gap_eV": {"r²SCAN+rVV10": 8.46, "HSE06-D3(BJ)": 9.2}}, {"state": "the path's start", "is": "a minimum", "energy_eV": -0.64, "lengths_Å": {"F132–C129": 1.42, "W107–F132": 2.41, "O128–C129": 3.32}, "stiff_vibrations_per_cm": [1442, 1508, 3066, 3159], "bonded_neighbours_Å": {"W107": "O95 1.73, O101 1.85, O105 1.88, O121 1.90, O123 1.93, F132 2.41", "O128": "W116 1.69", "C129": "H131 1.09, H130 1.09, F133 1.33, F132 1.42", "F132": "C129 1.42, W107 2.41"}, "bader_charges_e": {"W107": 3.16, "O128": -0.83, "C129": 1.18, "F132": -0.68, "sum over the atoms from the gas": 0.02}, "gap_eV": {"r²SCAN+rVV10": 2.06, "HSE06-D3(BJ)": 2.96}, "dipole_e_Å": 0.1}, {"state": "the saddle", "is": "a saddle", "energy_eV": 0.74, "lengths_Å": {"F132–C129": 2.1, "W107–F132": 2.06, "O128–C129": 2.09}, "imaginary_wavenumber_per_cm": 353, "stiff_vibrations_per_cm": [1321, 1487, 3174, 3373], "bonded_neighbours_Å": {"W107": "O95 1.76, O101 1.85, O105 1.85, O123 1.95, O121 1.98, F132 2.06", "O128": "W116 1.75", "C129": "H131 1.08, H130 1.08, F133 1.27", "F132": "W107 2.06"}, "bader_charges_e": {"W107": 3.21, "O128": -0.88, "C129": 0.95, "F132": -0.69, "sum over the atoms from the gas": 0.0}, "gap_eV": {"r²SCAN+rVV10": 2.06, "HSE06-D3(BJ)": 2.96}, "dipole_e_Å": 0.29}, {"state": "the path's end", "is": "a minimum", "energy_eV": -0.64, "lengths_Å": {"F132–C129": 3.31, "W107–F132": 1.92, "O128–C129": 1.41}, "stiff_vibrations_per_cm": [1430, 1500, 3004, 3086], "bonded_neighbours_Å": {"W107": "O95 1.78, O105 1.82, O101 1.87, O123 1.95, O121 2.05, F132 1.92", "O128": "C129 1.41, W116 1.84", "C129": "H131 1.09, H130 1.10, F133 1.35, O128 1.41", "F132": "W107 1.92"}, "bader_charges_e": {"W107": 3.24, "O128": -1.07, "C129": 1.16, "F132": -0.67, "sum over the atoms from the gas": -0.02}, "gap_eV": {"r²SCAN+rVV10": 2.06, "HSE06-D3(BJ)": 2.96}, "dipole_e_Å": -0.11}]}, "structures": {"about": "Positions in Å of the reacting groups and the atoms that hold them, with the vacuum along +z. The minima and saddles are r²SCAN+rVV10's. The slab is periodic in its plane, so two bonded atoms may be printed a cell apart.", "the path's start": "O95 9.05 6.12 17.76; O101 10.86 7.31 19.51; O105 10.58 4.69 19.61; W107 9.42 6.15 19.45; W116 6.82 8.77 20.17; O121 8.29 7.56 20.03; O123 8.04 4.98 20.11; O128 6.56 8.68 21.84; C129 9.21 6.91 22.77; H130 8.16 6.66 22.70; H131 9.46 7.95 22.56; F132 9.89 6.13 21.81; F133 9.71 6.55 23.96", "the saddle": "O95 9.14 6.09 17.77; O101 10.92 7.30 19.46; O105 10.61 4.60 19.54; W107 9.52 6.10 19.49; W116 6.88 8.76 20.10; O121 8.31 7.62 19.87; O123 8.00 5.00 20.04; O128 6.75 8.53 21.83; C129 8.26 7.24 22.45; H130 7.70 6.52 21.88; H131 8.91 8.02 22.09; F132 9.79 6.14 21.52; F133 8.25 7.07 23.71", "the path's end": "O95 9.15 6.10 17.75; O101 10.94 7.30 19.40; O105 10.65 4.56 19.47; W107 9.57 6.03 19.49; W116 6.95 8.75 19.93; O121 8.32 7.61 19.83; O123 8.01 4.96 19.98; O128 6.63 8.49 21.73; C129 6.92 7.43 22.61; H130 6.51 6.50 22.19; H131 8.00 7.36 22.76; F132 9.74 6.20 21.39; F133 6.30 7.68 23.79"}, "notes_on_the_results": {"doubts": ["The program warned of the lowest product in HSE06-D3(BJ) (dispersion reference change)."]}, "run_times": ["search for the step's paths with the learned potential PET-MAD and D3(BJ) (133 atoms): 2,864 s on 16 vCPUs (AMD EPYC).", "starts for a second search with the learned potential PET-MAD and D3(BJ) (133 atoms): 406 s on 8 vCPUs (Intel Xeon).", "searches for saddles and their ends with a learned potential, and not DFT (133 atoms): 40 s on one shared H100.", "single points on a second search's paths with the learned potential PET-MAD and D3(BJ) (133 atoms): 217 s on 4 vCPUs (AMD EPYC).", "r²SCAN+rVV10 relaxation, with the learned potential PET-MAD choosing the steps, 9 runs (128 to 133 atoms): 145 to 640 s each on 16 vCPUs (AMD EPYC, AMD EPYC 9755, Intel Xeon, Intel Xeon 6975P-C).", "r²SCAN+rVV10 single point, with a search for lower electronic states, 12 runs (128 to 133 atoms): 292 to 715 s each on 16 vCPUs (AMD EPYC, AMD EPYC 9755, Intel Xeon, Intel Xeon 6975P-C).", "r²SCAN+rVV10 relaxation of a molecule in the DFT code, with the learned potential PET-MAD choosing the steps (5 atoms): 29 s on 8 vCPUs (AMD EPYC).", "r²SCAN+rVV10 single point of a molecule in the DFT code, with a search for lower electronic states (5 atoms): 26 s on 8 vCPUs (AMD EPYC).", "r²SCAN+rVV10 search for saddles and their ends in the DFT code, with the learned potential PET-MAD choosing the steps (133 atoms): 3,579 s on 16 vCPUs (Intel Xeon).", "rev-vdW-DF2 single point, with a search for lower electronic states, 2 runs (128 to 133 atoms): 134 to 236 s each on 16 vCPUs (AMD EPYC 9755, AMD EPYC 9R45).", "RPBE single point, with a search for lower electronic states, 2 runs (128 to 133 atoms): 267 to 326 s each on 16 vCPUs (AMD EPYC, AMD EPYC 9755).", "HSE06-D3(BJ) single point, with a search for lower electronic states (133 atoms): 40 s on one H100.", "ωB97M-V single point, with a search for lower electronic states, 2 runs (128 to 133 atoms): 95 to 111 s each on one H100.", "rev-vdW-DF2 single point of a molecule in the DFT code, with a search for lower electronic states (5 atoms): 11 s on 8 vCPUs (AMD EPYC).", "RPBE single point of a molecule in the DFT code, with a search for lower electronic states (5 atoms): 7 s on 8 vCPUs (AMD EPYC).", "HSE06-D3(BJ) single point of a molecule in the DFT code, with a search for lower electronic states (5 atoms): 12 s on 8 vCPUs (AMD EPYC).", "ωB97M-V single point of a molecule in the DFT code, with a search for lower electronic states (5 atoms): 35 s on 8 vCPUs (AMD EPYC).", "HSE06-D3(BJ) single point, with a search for lower electronic states (128 atoms): 2,404 s on 16 vCPUs (Intel Xeon).", "a run of the DFT code that needed more memory (128 atoms): 2,837 s on 16 vCPUs (Intel Xeon).", "rev-vdW-DF2 single points on 3 structures in the DFT code, with a search for lower electronic states (133 atoms): 604 s on 16 vCPUs (Intel Xeon 6975P-C).", "RPBE single points on 3 structures in the DFT code, with a search for lower electronic states (133 atoms): 493 s on 16 vCPUs (AMD EPYC).", "HSE06-D3(BJ) single points on 3 structures in the DFT code, with a search for lower electronic states (133 atoms): 135 s on one H100.", "ωB97M-V single points on 3 structures in the DFT code, with a search for lower electronic states (133 atoms): 333 s on one H100.", "r²SCAN+rVV10 force constants by finite differences in the DFT code, 4 runs (128 to 133 atoms): 991 to 3,383 s each on 16 vCPUs (AMD EPYC, Intel Xeon, Intel Xeon 6975P-C).", "r²SCAN+rVV10 force constants by finite differences in the DFT code (5 atoms): 101 s on 8 vCPUs (AMD EPYC)."]}